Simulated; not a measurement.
{"formula": "CsK2GaBr4", "space_group": "Cmcm", "property": "band gap", "method": {"name": "HSE06, without phonons or spin–orbit coupling, but for the values that name the coupling", "program": "dft", "known_error": "In our tests on 31 oxides and halides of Zn, Cd, Ga, In, Ge, Sn or Sb, HSE06's gap was nearly always narrower than the measured one, by 0.55 eV on average."}, "notes": ["Coordinates of k are in the reciprocal axes of the conventional cell."], "values": {"band_gap_eV": 3.69, "gap_type": "indirect", "valence_top_at": "zone-boundary point k = (0.5, 0.5, 0)", "conduction_bottom_at": "zone-boundary point k = (0, 1, 0)", "least_direct_gap_eV": 3.73, "least_direct_gap_at": "zone-boundary point k = (0.5, 0.5, 0)", "band_gap_with_spin_orbit_eV": 3.68}, "structure": {"cell": {"a": 5.097, "b": 15.858, "c": 14.813}, "sites": [["Cs", "4c", 0, 0.1325, 0.25], ["K", "8f", 0, 0.3782, 0.0505], ["Ga", "4c", 0, 0.8773, 0.25], ["Br", "4a", 0, 0, 0], ["Br", "4c", 0, 0.4747, 0.25], ["Br", "8f", 0, 0.2506, 0.6165]], "relaxed_in": "r²SCAN+rVV10", "starting_structure": "a calculated one from the Alexandria database"}, "ground_state": {"method": "r²SCAN+rVV10", "program": "dft", "energy_above_hull_meV_per_atom": 129, "band_gap_eV": 3.16, "magnetic_order": "none"}, "notes_on_the_results": {"notes": ["The gap with spin–orbit coupling is HSE06's, less the 0.01 eV that the coupling takes from the gap in r²SCAN on this structure."]}, "run_times": {"this_property": ["HSE06 single point with band energies (16 atoms, 12 k-points, bands at 3 k-points): 12 s on 16 vCPUs (AMD EPYC).", "r²SCAN single point, 2 runs (16 atoms): 7 s (24 k-points) and 13 s (80 k-points) on 4 vCPUs (AMD EPYC).", "r²SCAN single point with band energies (16 atoms, 24 k-points, bands at 29 k-points): 6 s on 16 vCPUs (AMD EPYC).", "r²SCAN single point with band energies (16 atoms, 24 k-points, bands at 9 k-points): 11 s on 4 vCPUs (AMD EPYC).", "r²SCAN+SOC single point with band energies (16 atoms, 24 k-points, with a search for the band edges over many further k-points): 12 s on 16 vCPUs (AMD EPYC).", "Together these used 10 vCPU-minutes.", "Of these, the runs added for a study of the band edges with spin–orbit coupling (methods run: r²SCAN, r²SCAN+SOC) used 6.9 vCPU-minutes.", "A calculation may also rest on runs that weren't added for it."]}}